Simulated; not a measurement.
{"formula": "Ti3Zn2N", "space_group": "P4_132", "property": "magnetic ground state among collinear orders", "method": {"name": "r²SCAN", "program": "dft", "known_error": "On metals with no moment on V to Ni or in an f shell in our tests, it told rightly whether a magnet has a net moment or is an antiferromagnet in 4 of 7, gave moments to 7 of 18 that have no magnetic order, and made weak magnets' moments several times too large. Its competing phases and elements may have used any of our builds. Put on one zero, their energies agreed within 0.13 meV per atom in nine of ten, but about one magnetic run in fifty ended in another state."}, "notes": ["The moments are spins alone, and a site's is that within a sphere whose radius is about 0.4 of its atom's shortest bond.", "r²SCAN can give a metal moments that are too large, or that the real one lacks, and can choose the wrong order."], "caution": "Some of these results are doubtful; see the notes after them.", "values": {"magnetic_order": "ferromagnetic", "kind_of_order_is_decided_in_this_method": true, "net_moment_μB_per_formula_unit": 2.26, "magnetisation_T": 0.33, "site_moments_μB": {"Ti": 0.46, "N": -0.06}, "spin_polarisation_at_fermi_level_percent": -45, "list_of_orders": [{"order": "parallel spins", "energy_meV_per_magnetic_atom": 0}, {"order": "spins opposed in 1/3 of the Ti–Ti pairs at 2.76 Å, 1/6 at 2.91 Å and 1/3 at 4.17 Å", "energy_meV_per_magnetic_atom": 9.4}, {"order": "spins opposed in half of the Ti–Ti pairs at 2.76 Å, 1/4 at 2.91 Å and half at 4.17 Å (0.2 to 0.4 μB on Ti)", "energy_meV_per_magnetic_atom": 23}, {"order": "spins opposed in none of the Ti–Ti pairs at 2.76 Å, 2/3 at 2.91 Å and 2/3 at 4.17 Å (0.2 μB on Ti)", "energy_meV_per_magnetic_atom": 27}]}, "structure": {"cell": {"a": 6.825}, "sites": [["Ti", "12d", 0.125, 0.2098, 0.4598], ["Zn", "8c", 0.0732, 0.0732, 0.0732], ["N", "4a", 0.375, 0.375, 0.375]], "relaxed_in": "r²SCAN", "starting_structure": "a calculated one from the Alexandria database"}, "ground_state": {"method": "r²SCAN", "program": "dft", "energy_above_hull_meV_per_atom": 48}, "notes_on_the_results": {"notes": ["By their coarse meshes of k-points, the list's energies can be several meV off.", "The polarisation is averaged over about 0.1 eV, and is negative since it favours the minority spin.", "The pairs that N bridges at over 140° are Ti–N–Ti at 4.17 Å (158°).", "This is the lowest state found from 12 collinear starts. The list's distances and energies, per Ti, are from rougher runs with fewer k-points, on the structure relaxed from parallel spins. With the two compared states relaxed and with the full k-points, the best other state lies 8.7 meV per Ti higher. The list leaves out further states, from +29 up."]}}